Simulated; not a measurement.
{"formula": "PrIrIn5", "space_group": "P4/mmm", "property": "surface energy and work function", "of": {"face": "(1 1 2)", "termination": "2 In, with PrIrIn at 0.28 Å beneath it as cut"}, "method": {"name": "r²SCAN on a slab", "program": "our DFT code", "known_error": "In our r²SCAN tests, work functions were 0.2 eV too low on average and up to 0.7 (37 faces of 16 crystals), and five elements' mean surface energies within 21% of measurement; compounds' are untested."}, "notes": ["The surface stress is rough: in our test on one face of a metal, it went from 0.8 to 1.9 N/m with the mesh and the thickness.", "The cut breaks 15.0 In–In (2.94 to 3.31 Å), 9.0 Pr–In (3.30 to 3.31 Å) and 6.0 Ir–In (2.77 Å) bonds per nm², for the two new faces together.", "The slab is bare and stoichiometric. A learned potential (PET-OMat) chose its cut and starting positions, from which r²SCAN relaxed it. A reconstruction may have been missed, and no other thickness was tried.", "The values leave out spin–orbit coupling.", "The remaining notes are on the crystal's structure and ground state.", "Pr is calculated as trivalent, with its 4f electrons held in the core, so their moment and levels are left out. Its PAW file is pslibrary's, regenerated with an added f projector that was set by agreement with VASP.", "The ground state's values with spin–orbit coupling are our DFT code's without it, plus the changes that VASP finds in r²SCAN, since our DFT code can't add it with our PAW files that hold 4f electrons in the core."], "values": {"surface_energy_J_per_m2": 0.93, "work_function_eV": 4.15, "tensile_surface_stress_averaged_over_directions_N_per_m": 1.7, "outer_atoms_move_out_from_slab_middle_A": {"In": 0.15}}, "structure": {"cell": {"a": 4.684, "c": 7.581}, "sites": [["Pr", "1a", 0, 0, 0], ["Ir", "1b", 0, 0, 0.5], ["In", "1c", 0.5, 0.5, 0], ["In", "4i", 0, 0.5, 0.3058]], "relaxed_in": "r²SCAN", "starting_structure": "a calculated one from the Materials Project", "slab": {"atoms": 35, "thickness_A": 12.5, "surface_cell": {"a": 6.62, "b": 10.07, "gamma": 90.0}}}, "ground_state": {"method": "r²SCAN", "program": "our DFT code", "energy_above_hull_meV_per_atom": 0, "magnetic_order_without_4f_moments": "none"}, "run_times": {"this_property": ["The learned potential PET-OMat, first guess at the structure, which DFT may not use (7 atoms): 9 s on 4 vCPUs (AMD EPYC).", "The learned potential PET-OMat, screening and relaxations of candidate slabs, 3 runs (at most 112 atoms): from 39 s (1 face) to 3.1 min (13 faces) on 16 vCPUs (Intel Xeon), summing to 4.5 min.", "Our DFT code, r²SCAN relaxation in a fixed cell, 4 runs (cell with vacuum): from 34 s (42 atoms, 24 k-points, 5 steps) to 80 s (35 atoms, 24 k-points, 5 steps) on 16 vCPUs, summing to 3.5 min.", "Our DFT code, r²SCAN single point, 4 runs: from 12 s (14 atoms, 672 k-points) to 2.7 min (42 atoms, 48 k-points, cell with vacuum) on 16 vCPUs, summing to 5.0 min.", "Our DFT code, r²SCAN single point, 4 runs: from 35 s (7 atoms, 1,296 k-points) to 2.7 min (7 atoms, 1,404 k-points) on 4 vCPUs (Intel Xeon), summing to 5.8 min.", "Together these used 3.9 vCPU-hours.", "These runs were for 4 cuts of its faces together."]}}